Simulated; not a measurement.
{"formula": "RaRhF5", "space_group": "Immm", "property": "relaxed structure and formation energy", "method": {"name": "r²SCAN", "program": "dft", "known_error": "On oxides and halides in our tests, it missed measured formation enthalpies by 0.07 eV per atom and volumes by 1% on average."}, "notes": ["The values with spin–orbit coupling rest on a further run, with no atom moved. All the others leave it out.", "The hull is built from a list of measured and predicted phases of these elements, in the same method. Most of those were relaxed by a learned potential and then loosely by DFT, which in a few left the potential's cell as it was.", "In our tests the cohesive energies of 22 transition metals missed by 0.4 eV per atom on average, and a compound carries its elements' errors in proportion.", "A label such as F1 counts that element's sites, in the structure's order.", "The formation energy is relative to bcc Ra, fcc Rh and F₂ molecules.", "Nearly all the compounds of Ra from which the hull is built are copies of like elements' compounds, so a missing competing phase is likelier than usual.", "Radium has no stable isotope, so this crystal is radioactive."], "caution": "Some of these results are doubtful; see the notes after them.", "values": {"formation_energy_eV_per_atom": -2.766, "energy_above_hull_meV_per_atom": 18, "cohesive_energy_eV_per_atom": 4.38, "band_gap_eV": 0.48, "gap_is_direct": false, "least_direct_gap_eV": 0.7, "density_g_per_cm3": 6.7, "volume_Å3_per_atom": 15.01, "magnetic_order": "none", "formation_energy_with_spin_orbit_eV_per_atom": -2.767, "band_gap_with_spin_orbit_eV": 0.47, "least_direct_gap_with_spin_orbit_eV": 0.7, "dimensions_of_bonding": 3, "is_polar": false, "nearest_neighbours_Å": {"Rh–F": 1.96, "Ra–F": 2.87}, "neighbours": {"Ra": "14 F (8 at 2.87, 2 at 3.02 and 4 at 3.29 Å)", "Rh": "6 F (4 at 1.96 and 2 at 2.07 Å) [RhF₆ octahedron, angles 81 to 99°]", "F1": "2 Rh at 2.07 Å (180° apart) and 2 Ra at 3.02 Å", "F2": "1 Rh at 1.96 Å and 3 Ra (2 at 2.87 and 1 at 3.29 Å)"}, "shortest_distances_of_other_pairs_Å": {"Ra–Rh": 3.66}, "lowest_mixture_of_other_formulas": [{"formula": "RaRhF6", "space_group": "R-3", "share_of_atoms": 0.857, "formation_energy_eV_per_atom": -2.739, "structure_is_by_analogy": true}, {"formula": "RaF2", "space_group": "Fm-3m", "share_of_atoms": 0.107, "formation_energy_eV_per_atom": -4.072}, {"formula": "Rh", "share_of_atoms": 0.036}], "energy_above_that_mixture_meV_per_atom": 18}, "structure": {"cell": {"a": 4.137, "b": 6.049, "c": 8.399}, "sites": [["Ra", "2a", 0, 0, 0], ["Rh", "2c", 0.5, 0.5, 0], ["F", "2d", 0.5, 0, 0.5], ["F", "8l", 0, 0.2471, 0.3485]], "relaxed_in": "r²SCAN", "before_relaxation": {"source": "a guess, made by putting other elements into another crystal's structure, with its cell estimated from like compounds, by learned potentials and a fit to DFT's volumes", "space_group": "C2/c", "cell": {"a": 9.333, "b": 6.436, "c": 8.688, "beta": 117.38}, "sites": [["Ra", "4e", 0, 0.4975, 0.25], ["Rh", "4a", 0, 0, 0], ["F", "4e", 0, 0.0151, 0.25], ["F", "8f", 0.1082, 0.275, 0.5493], ["F", "8f", 0.2032, 0.1615, 0.1178]]}}, "notes_on_the_results": {"notes": ["DFT reaches this structure both by itself and after a learned potential has taken the relaxation's first steps. No distortion of lower symmetry was looked for, except any that an order of spins or orbitals brings, so the crystal may be unstable against one.", "With a gap as narrow as this crystal's, r²SCAN can put the wrong valley lowest, as it does in Ge.", "The crystal's relaxation began in space group C2/c with 14 atoms in the primitive cell, and ended within 0.03 Å of the higher symmetry of space group Immm.", "Through its 14 F, Ra shares faces with 2 Ra and 4 Rh, edges with 8 Ra and 2 Rh, and corners with 2 Ra. Through its 6 F, Rh shares faces with 4 Ra, edges with 2 Ra, and corners with 2 Rh (Rh–F–Rh 180°).", "The strongest bonds, judged by their lengths, form a three-dimensional network, which would be layers without the Ra–F bonds of 3.29 Å or more.", "No other structure of this formula was found to lie lower.", "No moments survive from a start with parallel spins.", "The band gap is indirect, from the zone-boundary point k = (0.5, 0, 0.5) to the zone-boundary point k = (0, 0, 1). The least direct gap lies at a point near k = (0, 0.66, 0). Here k is in the reciprocal axes of the conventional cell.", "In r²SCAN, a gap as narrow as this crystal's is often half the real one, or less."]}, "run_times": {"relaxation_and_ground_state": ["The learned potential PET-MAD, first guess at the structure, which DFT may not use (14 atoms): 15 s on 4 vCPUs (Intel Xeon).", "r²SCAN single point, 5 runs: from 7 s (7 atoms, 96 k-points) to 5.7 min (14 atoms, 48 k-points, spin-polarised) on 4 vCPUs (Intel Xeon), summing to 8.4 min.", "r²SCAN single point, 2 runs (14 atoms, 240 k-points): 6 to 16 s each on 16 vCPUs.", "r²SCAN relaxation, 5 runs: from 8 s (7 atoms, 360 k-points, 2 steps) to 67 s (14 atoms, 96 k-points, 13 steps) on 16 vCPUs (Intel Xeon), summing to 2.1 min.", "r²SCAN relaxation (7 atoms, 192 k-points, 2 steps): 12 s on 4 vCPUs (Intel Xeon).", "r²SCAN single point with band energies, 2 runs (7 atoms, 256 k-points): 14 s (bands at 52 k-points) and 25 s (bands at 228 k-points) on 4 vCPUs (Intel Xeon).", "r²SCAN+SOC single point with band energies (7 atoms, 96 k-points, bands at 12 k-points): 36 s on 4 vCPUs (Intel Xeon).", "Together these used 80 vCPU-minutes."]}}